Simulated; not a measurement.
{"formula": "LiSr2Al(CN2)4", "space_group": "C2/c", "property": "surface energy and band edges", "of": {"face": "(1 1 -1)", "termination": "LiAl, with 3 N at 0.31 Å beneath it as cut"}, "method": {"name": "r²SCAN on a slab, with HSE06 for the band edges that are marked so", "program": "dft", "known_error": "In our tests on ten faces, ionisation energies were on average 0.4 eV off in HSE06 and 0.8 in r²SCAN, and up to 1.1 and 1.7 too low (MgO), and seven faces' affinities 0.3 and 0.4 eV off on average, and up to 0.9 and 1.2; the surface energy is untested."}, "notes": ["The band edges are the crystal's own, and leave out the face's states in the gap.", "The cut breaks 2.6 Al–N (1.85 Å) and 2.6 Li–N (2.05 Å) bonds per nm², besides 5.3 Sr–N (3.23 to 3.25 Å) contacts, for the two new faces together.", "The slab is bare and stoichiometric. A learned potential (PET-OMat) chose its cut and starting positions, from which r²SCAN relaxed it, with its middle held. A reconstruction may have been missed.", "The remaining notes are on the crystal's structure and ground state.", "The gap in r²SCAN is typically 20 to 30% too narrow, by our tests."], "caution": "Some of these results are doubtful; see the notes after them.", "values": {"surface_energy_J_per_m2": 0.53, "ionisation_energy_eV": 6.62, "electron_affinity_eV": 2.62, "ionisation_energy_hse06_eV": 7.14, "electron_affinity_hse06_eV": 2.3, "gap_at_face_eV": 3.2, "filled_surface_states_above_valence_top_eV": 0.8, "tensile_surface_stress_averaged_over_directions_N_per_m": -0.8, "outer_atoms_move_out_from_slab_middle_A": {"Li": -0.29, "Al": -0.95}}, "structure": {"cell": {"a": 7.242, "b": 19.869, "c": 7.246, "beta": 119.51}, "sites": [["Li", "4e", 0, 0.1315, 0.25], ["Sr", "4e", 0, 0.6262, 0.25], ["Sr", "4e", 0, 0.8745, 0.25], ["Al", "4e", 0, 0.3669, 0.25], ["C", "8f", 0.1253, 0.2511, 0.1241], ["C", "8f", 0.233, 0.4774, 0.4813], ["N", "8f", 0.1203, 0.3136, 0.1287], ["N", "8f", 0.134, 0.1907, 0.1157], ["N", "8f", 0.219, 0.4145, 0.4678], ["N", "8f", 0.2514, 0.4626, -0.0009]], "relaxed_in": "r²SCAN", "starting_structure": "a calculated one from the Materials Cloud three-dimensional crystals database, as copied in the data set Massive Atomic Diversity", "slab": {"atoms": 96, "thickness_A": 17.9, "surface_cell": {"a": 7.3, "b": 10.57, "gamma": 80.1}}}, "ground_state": {"method": "r²SCAN", "program": "dft", "energy_above_hull_meV_per_atom": 7, "magnetic_order": "none"}, "notes_on_the_results": {"notes": ["Relaxing moves Al atoms by up to 1.2 Å, so the values are of a face that has rearranged, and may no longer end as it was cut.", "The surface energy isn't converged with thickness: a thinner slab gives 0.65 J/m².", "Another cut of this face gives 0.58 J/m²."]}, "run_times": {"this_property": ["The learned potential PET-OMat, first guess at the structure, which DFT may not use (32 atoms): 9 s on 4 vCPUs (AMD EPYC).", "The learned potential PET-OMat, screening and relaxations of candidate slabs, 4 runs: from 4.8 min (at most 128 atoms, 1 face) to 31 min (at most 128 atoms, 14 faces) on 16 vCPUs (AMD EPYC), summing to 49 min.", "r²SCAN relaxation in a fixed cell, 8 runs (6 k-points, cell with vacuum): from 18 s (64 atoms, 6 steps) to 2.1 min (96 atoms, 7 steps) on 16 vCPUs, summing to 8.8 min.", "r²SCAN single point, 12 runs (cell with vacuum): from 11 s (64 atoms, 6 k-points) to 83 s (96 atoms, 6 k-points) on 16 vCPUs, summing to 6.0 min.", "r²SCAN single point, 3 runs (32 atoms): from 22 s to 40 s (both of those: 24 k-points) on 4 vCPUs (Intel Xeon), summing to 1.7 min.", "r²SCAN single point with band energies, 4 runs (96 atoms, 6 k-points, bands at 17 k-points, cell with vacuum): 85 s to 2.0 min each on 16 vCPUs (Intel Xeon), summing to 6.8 min.", "r²SCAN single point with band energies, 2 runs (32 atoms, bands at 1 k-point): 24 s (12 k-points) and 32 s (3×3×3 k-mesh) on 4 vCPUs (Intel Xeon).", "HSE06 single point with band energies (32 atoms, 12 k-points, bands at 1 k-point): 27 s on 16 vCPUs (Intel Xeon).", "HSE06 single point, 4 runs (64 atoms, 4 k-points, cell with vacuum): 31 s to 2.6 min each on 16 vCPUs, summing to 7.0 min.", "Together these used 21 vCPU-hours.", "These runs were for 4 cuts of its faces together."]}}